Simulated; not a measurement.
{"formula": "Li3YBi2S6", "space_group": "C2/m", "property": "band gap", "method": {"name": "HSE06, without phonons or spin–orbit coupling, but for the values that name the coupling", "program": "dft", "known_error": "In our tests on 56 compounds of Tl, Pb or Bi, HSE06 without spin–orbit coupling missed the measured gap by 0.5 eV on average, and was usually too wide."}, "notes": ["The change that spin–orbit coupling makes to the gap is from HSE06 made self-consistent with it.", "In our tests on 16 gaps under 4 eV, HSE06 with the coupling was 0.2 eV narrower than measured on average, and it can be 1 eV narrower in an ionic crystal.", "Coordinates of k are in the reciprocal axes of the conventional cell."], "structure": {"cell": {"a": 6.849, "b": 11.874, "c": 6.661, "beta": 110.05}, "sites": [["Li", "2a", 0, 0, 0], ["Li", "4g", 0, 0.324, 0], ["Y", "2d", 0, 0.5, 0.5], ["Bi", "4h", 0, 0.1656, 0.5], ["S", "4i", 0.2584, 0, 0.7556], ["S", "8j", 0.249, 0.337, 0.7572]], "relaxed_in": "r²SCAN", "starting_structure": "a calculated one from the Alexandria database"}, "values": {"band_gap_eV": 2.61, "gap_type": "indirect", "valence_top_at": "zone-boundary point k = (0, 1, 0)", "conduction_bottom_at": "Γ", "least_direct_gap_eV": 2.89, "least_direct_gap_at": "zone-boundary point k = (0, 1, 0)", "band_gap_with_spin_orbit_eV": 1.98, "least_direct_gap_with_spin_orbit_eV": 2.36}, "ground_state": {"method": "r²SCAN", "program": "dft", "energy_above_hull_meV_per_atom": 2, "band_gap_eV": 2.32, "band_gap_with_spin_orbit_eV": 1.69, "magnetic_order": "none"}, "run_times": {"this_property": ["HSE06 single point with band energies, 2 runs (12 atoms): 8 s (20 k-points, bands at 1 k-point) and 15 s (36 k-points, bands at 4 k-points) on 16 vCPUs (AMD EPYC).", "HSE06+SOC single point with band energies (12 atoms, 20 k-points, bands at 1 k-point): 45 s on 16 vCPUs (Intel Xeon).", "Together these used 18 vCPU-minutes."]}}